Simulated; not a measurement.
{"formula": "La4Ag3Ga", "space_group": "P4/mmm", "property": "magnetic ground state among collinear orders", "method": {"name": "r²SCAN", "program": "dft", "known_error": "On metals with no moment on V to Ni or in an f shell in our tests, it told rightly whether a magnet has a net moment or is an antiferromagnet in 4 of 7, gave moments to 7 of 18 that have no magnetic order, and made weak magnets' moments several times too large. Its competing phases and elements may have used one too. Put on one zero, their energies agreed within 0.13 meV per atom in nine of ten, but about one magnetic run in fifty ended in another state."}, "notes": ["The moments are spins alone, and a site's is that within a sphere whose radius is about 0.4 of its atom's shortest bond.", "A label such as La2 counts that element's sites, in the structure's order.", "The polarisation is averaged over about 0.1 eV."], "caution": "Some of these results are doubtful; see the notes after them.", "values": {"magnetic_order": "ferromagnetic", "kind_of_order_is_decided_in_this_method": false, "net_moment_μB_per_formula_unit": 0.29, "magnetisation_T": 0.015, "site_moments_μB": {"La2": 0.06}, "spin_polarisation_at_fermi_level_percent": 11, "list_of_orders": [{"order": "parallel spins", "energy_meV_per_magnetic_atom": 0}, {"order": "no moments", "energy_meV_per_magnetic_atom": 4.1}]}, "structure": {"cell": {"a": 3.784, "c": 15.386}, "sites": [["La", "2g", 0, 0, 0.1264], ["La", "2g", 0, 0, 0.3798], ["Ag", "1c", 0.5, 0.5, 0], ["Ag", "2h", 0.5, 0.5, 0.2489], ["Ga", "1d", 0.5, 0.5, 0.5]], "relaxed_in": "r²SCAN", "starting_structure": "a calculated one from the Alexandria database"}, "ground_state": {"method": "r²SCAN", "program": "dft", "energy_above_hull_meV_per_atom": 18}, "notes_on_the_results": {"notes": ["By their coarse meshes of k-points, the list's energies can be several meV off.", "The magnetic order is undecided, since the lowest states are too close to rank with confidence. The values are for one of them. DFT often gives a metal weak moments that the real one lacks, so this one's may not be real.", "This is the lowest state found from seven collinear starts. The list's distances and energies, per magnetic atom, are from rougher runs with fewer k-points, on the structure relaxed from parallel spins. With the full k-points, and relaxed only where that promised a gain, the best other state lies 2.9 meV per magnetic atom higher. The atoms that count as magnetic here are half of the La."]}}